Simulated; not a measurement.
{"material": "amorphous P₀.₈Y₀.₂O₂.₃ on GaN", "family": "amorphous insulators on GaN and silicon carbide", "design": {"channel": "GaN", "host": "P", "guest": "Y", "share": 0.2, "nitrogen": 0}, "what": "one periodic stack of amorphous P₀.₈Y₀.₂O₂.₃ and GaN(0001), with two interfaces", "formula": "Ga120Y7H18N120O87P27", "method": "Quenched from the melt with the learned potential PET-MAD, and partly relaxed in r²SCAN with the channel's inner planes held. The barriers use this stack's line-up, HSE06 edges for the channel, and dielectric-dependent PBE0 edges for the vibrating glass. The channel is two mirrored halves, whose backs are capped with hydrogen and face each other across a gap.", "check_against_measurements": {"summary": "Barriers for holes were compared with 18 photoemission values from three groups, mostly of simple oxides on GaN. A change of insulator within one group's values was 0.63 eV off, against 1.03 eV for predicting no change, but among the metal oxides alone it was hardly better than predicting no change. Barriers for electrons failed the same check (1.6 eV off, no better than no change), and oxynitrides, the interface's own dipole and the other properties are unchecked.", "properties": {"barrier for holes": {"bar": "missed, with an error in a change of 0.63 eV, where 0.5 was allowed and predicting no change gives 1.03", "least_change_taken_as_resolved": "0.65 eV"}}, "failed": {"barrier for electrons": "an error in a change of 1.63 eV, against a bar of 0.50 and 1.60 for predicting no change"}}, "known_limit": "Against 12 measured cases on GaN and SiC, ten of this method's conduction edges were within about 0.8 eV, as often high as low. MgO's was about 3 eV too low, and that of an oxide of Al and Ti 1.5 eV too high. So a change in the barrier for electrons between insulators was no better than predicting none.", "caveats": ["By our own rule, a cell is partly crystallised if its cations' strongest Bragg peak is over half a perfect crystal's. Glassy ones have 0.15 to 0.4 of it, and some lie between.", "The hybrid's gaps of these glasses can miss those of real films by about 2 eV either way. Silica's is 9.9 eV against a measured 8.9 (Afanas'ev and Stesmans, 2000), and MgO's barriers on GaN are 2.3 eV for holes and 0.1 for electrons, against a measured 1.2 and 2.8 (Supardan and colleagues, 2019)."], "quench_ps": 13.8, "partly_crystallised": false, "strongest_bragg_peak_of_the_cations": 0.23, "barriers_ev": {"electrons": 3.98, "holes": 2.14}, "r2scan_gap_at_one_k_point_ev": 2.431, "largest_force_left_ev_angstrom": 0.121, "structure_from_learned_potential": {"lattice_angstrom": [[9.567, 5.524, 0.0], [-9.567, 5.524, 0.0], [0.0, 0.0, 47.099]], "sites_fractional": [["Ga", 0.0056, 0.5026, 0.5952], ["Ga", 0.1735, 0.8437, 0.5938], ["Ga", 0.9956, 0.9981, 0.6005], ["Ga", 0.1661, 0.329, 0.5957], ["Ga", 0.336, 0.6684, 0.5956], ["Ga", 0.3384, 0.1697, 0.5934], ["Ga", 0.5039, 0.502, 0.5939], ["Ga", 0.6696, 0.829, 0.5968], ["Ga", 0.5077, 0.0065, 0.5959], ["Ga", 0.6678, 0.3359, 0.5951], ["Ga", 0.8368, 0.6655, 0.594], ["Ga", 0.8386, 0.1721, 0.5962], ["N", 0.1713, 0.6731, 0.5823], ["N", 0.3446, 0.0059, 0.5806], ["N", 0.1674, 0.1631, 0.5827], ["N", 0.3359, 0.5019, 0.5819], ["N", 0.5039, 0.8352, 0.5842], ["N", 0.5045, 0.3367, 0.58], ["N", 0.6693, 0.6669, 0.5807], ["N", 0.831, 0.9993, 0.5834], ["N", 0.6721, 0.1714, 0.5824], ["N", 0.8383, 0.4985, 0.5824], ["N", 0.0036, 0.8355, 0.5817], ["N", 0.004, 0.3361, 0.5817], ["Ga", 0.1672, 0.6677, 0.5406], ["Ga", 0.3353, 0.0011, 0.5398], ["Ga", 0.1657, 0.1654, 0.5412], ["Ga", 0.3335, 0.4999, 0.5406], ["Ga", 0.5011, 0.8336, 0.5413], ["Ga", 0.5006, 0.3338, 0.5397], ["Ga", 0.6667, 0.6669, 0.5401], ["Ga", 0.8336, 0.9996, 0.5417], ["Ga", 0.6677, 0.1674, 0.5408], ["Ga", 0.8339, 0.4996, 0.5406], ["Ga", 0.0005, 0.8347, 0.5407], ["Ga", 0.0004, 0.3333, 0.5406], ["N", 0.0, 0.5, 0.527], ["N", 0.1667, 0.8333, 0.527], ["N", 0.0, 0.0, 0.527], ["N", 0.1667, 0.3333, 0.527], ["N", 0.3333, 0.6667, 0.527], ["N", 0.3333, 0.1667, 0.527], ["N", 0.5, 0.5, 0.527], ["N", 0.6667, 0.8333, 0.527], ["N", 0.5, 0.0, 0.527], ["N", 0.6667, 0.3333, 0.527], ["N", 0.8333, 0.6667, 0.527], ["N", 0.8333, 0.1667, 0.527], ["Ga", 0.0, 0.5, 0.4854], ["Ga", 0.1667, 0.8333, 0.4854], ["Ga", 0.0, 0.0, 0.4854], ["Ga", 0.1667, 0.3333, 0.4854], ["Ga", 0.3333, 0.6667, 0.4854], ["Ga", 0.3333, 0.1667, 0.4854], ["Ga", 0.5, 0.5, 0.4854], ["Ga", 0.6667, 0.8333, 0.4854], ["Ga", 0.5, 0.0, 0.4854], ["Ga", 0.6667, 0.3333, 0.4854], ["Ga", 0.8333, 0.6667, 0.4854], ["Ga", 0.8333, 0.1667, 0.4854], ["N", 0.1667, 0.6667, 0.4718], ["N", 0.3333, 1.0, 0.4718], ["N", 0.1667, 0.1667, 0.4718], ["N", 0.3333, 0.5, 0.4718], ["N", 0.5, 0.8333, 0.4718], ["N", 0.5, 0.3333, 0.4718], ["N", 0.6667, 0.6667, 0.4718], ["N", 0.8333, 1.0, 0.4718], ["N", 0.6667, 0.1667, 0.4718], ["N", 0.8333, 0.5, 0.4718], ["N", 0.0, 0.8333, 0.4718], ["N", 1.0, 0.3333, 0.4718], ["Ga", 0.1667, 0.6667, 0.4303], ["Ga", 0.3333, 1.0, 0.4303], ["Ga", 0.1667, 0.1667, 0.4303], ["Ga", 0.3333, 0.5, 0.4303], ["Ga", 0.5, 0.8333, 0.4303], ["Ga", 0.5, 0.3333, 0.4303], ["Ga", 0.6667, 0.6667, 0.4303], ["Ga", 0.8333, 1.0, 0.4303], ["Ga", 0.6667, 0.1667, 0.4303], ["Ga", 0.8333, 0.5, 0.4303], ["Ga", 0.0, 0.8333, 0.4303], ["Ga", 1.0, 0.3333, 0.4303], ["N", 0.0, 0.5, 0.4167], ["N", 0.1667, 0.8333, 0.4167], ["N", 0.0, 0.0, 0.4167], ["N", 0.1667, 0.3333, 0.4167], ["N", 0.3333, 0.6667, 0.4167], ["N", 0.3333, 0.1667, 0.4167], ["N", 0.5, 0.5, 0.4167], ["N", 0.6667, 0.8333, 0.4167], ["N", 0.5, 0.0, 0.4167], ["N", 0.6667, 0.3333, 0.4167], ["N", 0.8333, 0.6667, 0.4167], ["N", 0.8333, 0.1667, 0.4167], ["Ga", 0.0, 0.5, 0.3751], ["Ga", 0.1667, 0.8333, 0.3751], ["Ga", 0.0, 0.0, 0.3751], ["Ga", 0.1667, 0.3333, 0.3751], ["Ga", 0.3333, 0.6667, 0.3751], ["Ga", 0.3333, 0.1667, 0.3751], ["Ga", 0.5, 0.5, 0.3751], ["Ga", 0.6667, 0.8333, 0.3751], ["Ga", 0.5, 0.0, 0.3751], ["Ga", 0.6667, 0.3333, 0.3751], ["Ga", 0.8333, 0.6667, 0.3751], ["Ga", 0.8333, 0.1667, 0.3751], ["N", 0.1667, 0.6667, 0.3616], ["N", 0.3333, 1.0, 0.3616], ["N", 0.1667, 0.1667, 0.3616], ["N", 0.3333, 0.5, 0.3616], ["N", 0.5, 0.8333, 0.3616], ["N", 0.5, 0.3333, 0.3616], ["N", 0.6667, 0.6667, 0.3616], ["N", 0.8333, 1.0, 0.3616], ["N", 0.6667, 0.1667, 0.3616], ["N", 0.8333, 0.5, 0.3616], ["N", 0.0, 0.8333, 0.3616], ["N", 1.0, 0.3333, 0.3616], ["H", 0.3333, 1.0, 0.3399], ["H", 0.1667, 0.1667, 0.3399], ["H", 0.3333, 0.5, 0.3399], ["H", 0.5, 0.8333, 0.3399], ["H", 0.6667, 0.6667, 0.3399], ["H", 0.6667, 0.1667, 0.3399], ["H", 0.8333, 0.5, 0.3399], ["H", 0.0, 0.8333, 0.3399], ["H", 1.0, 0.3333, 0.3399], ["Ga", 0.0015, 0.5011, 0.9935], ["Ga", 0.1634, 0.8314, 0.9997], ["Ga", 0.0008, 0.9983, 0.9997], ["Ga", 0.1696, 0.3299, 0.0002], ["Ga", 0.3349, 0.6627, 0.0008], ["Ga", 0.3342, 0.1674, 0.0005], ["Ga", 0.5011, 0.4937, 0.9999], ["Ga", 0.664, 0.8291, 0.0012], ["Ga", 0.5054, 0.9999, 0.0013], ["Ga", 0.6663, 0.3307, 0.002], ["Ga", 0.8328, 0.6674, 0.001], ["Ga", 0.8381, 0.1684, 0.0021], ["N", 0.1663, 0.6648, 0.0116], ["N", 0.3343, 0.9981, 0.0116], ["N", 0.1695, 0.1667, 0.0143], ["N", 0.3364, 0.497, 0.0138], ["N", 0.4977, 0.83, 0.0143], ["N", 0.499, 0.3297, 0.0154], ["N", 0.6642, 0.6634, 0.0133], ["N", 0.8309, 0.9967, 0.0134], ["N", 0.6688, 0.1651, 0.0148], ["N", 0.834, 0.4983, 0.0133], ["N", 0.0011, 0.8336, 0.0148], ["N", 0.006, 0.338, 0.0129], ["Ga", 0.1653, 0.6653, 0.0539], ["Ga", 0.333, 0.9997, 0.0546], ["Ga", 0.1672, 0.1672, 0.0553], ["Ga", 0.3339, 0.4992, 0.0551], ["Ga", 0.4994, 0.8325, 0.0556], ["Ga", 0.4998, 0.333, 0.0558], ["Ga", 0.6663, 0.6657, 0.0551], ["Ga", 0.8335, 0.9997, 0.0551], ["Ga", 0.6671, 0.1668, 0.0558], ["Ga", 0.8345, 0.4998, 0.0546], ["Ga", 0.0004, 0.8338, 0.0554], ["Ga", 0.0018, 0.3358, 0.0545], ["N", 0.0, 0.5, 0.0687], ["N", 0.1667, 0.8333, 0.0687], ["N", 0.0, 0.0, 0.0687], ["N", 0.1667, 0.3333, 0.0687], ["N", 0.3333, 0.6667, 0.0687], ["N", 0.3333, 0.1667, 0.0687], ["N", 0.5, 0.5, 0.0687], ["N", 0.6667, 0.8333, 0.0687], ["N", 0.5, 0.0, 0.0687], ["N", 0.6667, 0.3333, 0.0687], ["N", 0.8333, 0.6667, 0.0687], ["N", 0.8333, 0.1667, 0.0687], ["Ga", 0.0, 0.5, 0.1103], ["Ga", 0.1667, 0.8333, 0.1103], ["Ga", 0.0, 0.0, 0.1103], ["Ga", 0.1667, 0.3333, 0.1103], ["Ga", 0.3333, 0.6667, 0.1103], ["Ga", 0.3333, 0.1667, 0.1103], ["Ga", 0.5, 0.5, 0.1103], ["Ga", 0.6667, 0.8333, 0.1103], ["Ga", 0.5, 0.0, 0.1103], ["Ga", 0.6667, 0.3333, 0.1103], ["Ga", 0.8333, 0.6667, 0.1103], ["Ga", 0.8333, 0.1667, 0.1103], ["N", 0.1667, 0.6667, 0.1239], ["N", 0.3333, 1.0, 0.1239], ["N", 0.1667, 0.1667, 0.1239], ["N", 0.3333, 0.5, 0.1239], ["N", 0.5, 0.8333, 0.1239], ["N", 0.5, 0.3333, 0.1239], ["N", 0.6667, 0.6667, 0.1239], ["N", 0.8333, 1.0, 0.1239], ["N", 0.6667, 0.1667, 0.1239], ["N", 0.8333, 0.5, 0.1239], ["N", 0.0, 0.8333, 0.1239], ["N", 1.0, 0.3333, 0.1239], ["Ga", 0.1667, 0.6667, 0.1654], ["Ga", 0.3333, 1.0, 0.1654], ["Ga", 0.1667, 0.1667, 0.1654], ["Ga", 0.3333, 0.5, 0.1654], ["Ga", 0.5, 0.8333, 0.1654], ["Ga", 0.5, 0.3333, 0.1654], ["Ga", 0.6667, 0.6667, 0.1654], ["Ga", 0.8333, 1.0, 0.1654], ["Ga", 0.6667, 0.1667, 0.1654], ["Ga", 0.8333, 0.5, 0.1654], ["Ga", 0.0, 0.8333, 0.1654], ["Ga", 1.0, 0.3333, 0.1654], ["N", 0.0, 0.5, 0.179], ["N", 0.1667, 0.8333, 0.179], ["N", 0.0, 0.0, 0.179], ["N", 0.1667, 0.3333, 0.179], ["N", 0.3333, 0.6667, 0.179], ["N", 0.3333, 0.1667, 0.179], ["N", 0.5, 0.5, 0.179], ["N", 0.6667, 0.8333, 0.179], ["N", 0.5, 0.0, 0.179], ["N", 0.6667, 0.3333, 0.179], ["N", 0.8333, 0.6667, 0.179], ["N", 0.8333, 0.1667, 0.179], ["Ga", 0.0, 0.5, 0.2206], ["Ga", 0.1667, 0.8333, 0.2206], ["Ga", 0.0, 0.0, 0.2206], ["Ga", 0.1667, 0.3333, 0.2206], ["Ga", 0.3333, 0.6667, 0.2206], ["Ga", 0.3333, 0.1667, 0.2206], ["Ga", 0.5, 0.5, 0.2206], ["Ga", 0.6667, 0.8333, 0.2206], ["Ga", 0.5, 0.0, 0.2206], ["Ga", 0.6667, 0.3333, 0.2206], ["Ga", 0.8333, 0.6667, 0.2206], ["Ga", 0.8333, 0.1667, 0.2206], ["N", 0.1667, 0.6667, 0.2342], ["N", 0.3333, 1.0, 0.2342], ["N", 0.1667, 0.1667, 0.2342], ["N", 0.3333, 0.5, 0.2342], ["N", 0.5, 0.8333, 0.2342], ["N", 0.5, 0.3333, 0.2342], ["N", 0.6667, 0.6667, 0.2342], ["N", 0.8333, 1.0, 0.2342], ["N", 0.6667, 0.1667, 0.2342], ["N", 0.8333, 0.5, 0.2342], ["N", 0.0, 0.8333, 0.2342], ["N", 1.0, 0.3333, 0.2342], ["H", 0.3333, 1.0, 0.2558], ["H", 0.1667, 0.1667, 0.2558], ["H", 0.3333, 0.5, 0.2558], ["H", 0.5, 0.8333, 0.2558], ["H", 0.6667, 0.6667, 0.2558], ["H", 0.6667, 0.1667, 0.2558], ["H", 0.8333, 0.5, 0.2558], ["H", 0.0, 0.8333, 0.2558], ["H", 1.0, 0.3333, 0.2558], ["O", 0.8607, 0.7375, 0.9629], ["O", 0.8676, 0.2981, 0.711], ["P", 0.7293, 0.6482, 0.8682], ["O", 0.6968, 0.8998, 0.7322], ["O", 0.6781, 0.3373, 0.7243], ["O", 0.5482, 0.0341, 0.6352], ["P", 0.4875, 0.8157, 0.7866], ["O", 0.6666, 0.1634, 0.8486], ["O", 0.088, 0.8727, 0.7178], ["O", 0.9291, 0.7018, 0.7539], ["P", 0.7131, 0.0196, 0.7497], ["O", 0.814, 0.0135, 0.6683], ["O", 0.2251, 0.3612, 0.9591], ["O", 0.7047, 0.5099, 0.8795], ["P", 0.9164, 0.136, 0.6517], ["Y", 0.6601, 0.2977, 0.8876], ["P", 0.9648, 0.3345, 0.8593], ["P", 0.1778, 0.5227, 0.6443], ["O", 0.9848, 0.211, 0.9216], ["O", 0.0455, 0.523, 0.6349], ["O", 0.5, 0.473, 0.6333], ["O", 0.5406, 0.9907, 0.9623], ["O", 0.0694, 0.9562, 0.9017], ["O", 0.4883, 0.0553, 0.8968], ["O", 0.2642, 0.7992, 0.7188], ["O", 0.0891, 0.4809, 0.958], ["P", 0.7117, 0.2319, 0.7122], ["O", 0.1648, 0.1103, 0.7941], ["Y", 0.5497, 0.7292, 0.8427], ["O", 0.9361, 0.8822, 0.6338], ["O", 0.6457, 0.0964, 0.7323], ["O", 0.3885, 0.0358, 0.6723], ["O", 0.1361, 0.7946, 0.8769], ["O", 0.7469, 0.018, 0.9326], ["P", 0.5245, 0.0267, 0.6669], ["O", 0.1641, 0.8149, 0.6729], ["O", 0.2455, 0.5146, 0.9154], ["O", 0.3833, 0.3099, 0.7257], ["O", 0.1533, 0.5746, 0.7444], ["O", 0.5248, 0.5471, 0.6986], ["O", 0.7899, 0.7495, 0.6776], ["P", 0.2597, 0.4403, 0.8871], ["O", 0.8967, 0.7561, 0.8708], ["O", 0.5211, 0.46, 0.9614], ["P", 0.5004, 0.3412, 0.6432], ["P", 0.5021, 0.9309, 0.891], ["O", 0.289, 0.3592, 0.6807], ["O", 0.1309, 0.3824, 0.7867], ["O", 0.7776, 0.248, 0.9168], ["O", 0.122, 0.8131, 0.96], ["Y", 0.2338, 0.8067, 0.8351], ["O", 0.7204, 0.9667, 0.8319], ["O", 0.9763, 0.3381, 0.8266], ["O", 0.6731, 0.7786, 0.6352], ["Y", 0.6158, 0.7781, 0.6929], ["O", 0.3467, 0.629, 0.9614], ["O", 0.3692, 0.2121, 0.6319], ["O", 0.5149, 0.9019, 0.6809], ["P", 0.8489, 0.1869, 0.9336], ["O", 0.0759, 0.866, 0.8181], ["O", 0.2255, 0.9333, 0.6293], ["O", 0.6573, 0.7172, 0.8831], ["O", 0.0159, 0.1337, 0.6291], ["P", 0.5055, 0.3206, 0.9502], ["O", 0.3552, 0.1976, 0.9601], ["P", 0.2945, 0.6902, 0.7365], ["P", 0.1823, 0.9846, 0.7996], ["O", 0.265, 0.3139, 0.8956], ["O", 0.6308, 0.3359, 0.6341], ["O", 0.0248, 0.2401, 0.6751], ["O", 0.4068, 0.8236, 0.8698], ["O", 0.1133, 0.3908, 0.8712], ["O", 0.9394, 0.4448, 0.7842], ["O", 0.0105, 0.6213, 0.7034], ["P", 0.2252, 0.4955, 0.9489], ["O", 0.5135, 0.3137, 0.9186], ["O", 0.536, 0.713, 0.7905], ["O", 0.6913, 0.6434, 0.8369], ["O", 0.1501, 0.5906, 0.8157], ["O", 0.7935, 0.6301, 0.6321], ["O", 0.6392, 0.167, 0.6822], ["P", 0.0247, 0.8119, 0.8912], ["O", 0.9269, 0.5594, 0.9611], ["O", 0.3238, 0.0106, 0.8096], ["O", 0.1622, 0.9113, 0.7678], ["O", 0.3658, 0.7802, 0.7645], ["P", 0.0241, 0.8558, 0.7496], ["O", 0.8476, 0.2092, 0.6356], ["Y", 0.0843, 0.1955, 0.7613], ["O", 0.8942, 0.4069, 0.8708], ["P", 0.6013, 0.9162, 0.9456], ["O", 0.4936, 0.3308, 0.6764], ["O", 0.1885, 0.4013, 0.6323], ["O", 0.0266, 0.0434, 0.9635], ["P", 0.1244, 0.7679, 0.7039], ["O", 0.6215, 0.8104, 0.9619], ["P", 0.4293, 0.3926, 0.6995], ["Y", 0.9116, 0.4912, 0.741], ["O", 0.6173, 0.2952, 0.9641], ["O", 0.6079, 0.9641, 0.7758], ["O", 0.8546, 0.1243, 0.7604], ["P", 0.2313, 0.9723, 0.6603], ["O", 0.8498, 0.2216, 0.9648], ["O", 0.6581, 0.9782, 0.8808], ["O", 0.5012, 0.8479, 0.9192], ["O", 0.4357, 0.8359, 0.815], ["P", 0.1525, 0.353, 0.6906], ["P", 0.971, 0.7054, 0.9509], ["P", 0.8019, 0.762, 0.6458], ["O", 0.9755, 0.9594, 0.7506], ["P", 0.0585, 0.4511, 0.8013], ["O", 0.9658, 0.704, 0.9174], ["P", 0.7278, 0.0708, 0.8529], ["Y", 0.1452, 0.1441, 0.9294], ["O", 0.1701, 0.4978, 0.6782], ["O", 0.1329, 0.3341, 0.7217], ["O", 0.3094, 0.6604, 0.6363], ["O", 0.1697, 0.051, 0.6717], ["O", 0.3663, 0.5451, 0.8676], ["O", 0.3991, 0.6724, 0.7204], ["O", 0.8869, 0.1697, 0.8639]]}, "structure_after_r2scan": {"lattice_angstrom": [[9.567, 5.524, 0.0], [-9.567, 5.524, 0.0], [0.0, 0.0, 47.099]], "sites_fractional": [["Ga", 0.0025, 0.5015, 0.5951], ["Ga", 0.1701, 0.8419, 0.5938], ["Ga", 0.992, 0.9971, 0.6009], ["Ga", 0.1635, 0.3284, 0.5957], ["Ga", 0.3335, 0.6677, 0.5955], ["Ga", 0.3348, 0.1678, 0.5935], ["Ga", 0.5009, 0.5004, 0.5943], ["Ga", 0.6664, 0.8276, 0.5966], ["Ga", 0.5043, 0.0047, 0.5961], ["Ga", 0.6644, 0.3345, 0.5958], ["Ga", 0.8337, 0.6646, 0.5943], ["Ga", 0.8351, 0.1705, 0.5961], ["N", 0.1688, 0.6719, 0.5822], ["N", 0.3413, 0.0043, 0.5809], ["N", 0.1644, 0.1624, 0.5828], ["N", 0.334, 0.5013, 0.582], ["N", 0.5013, 0.8346, 0.5841], ["N", 0.5017, 0.3354, 0.5802], ["N", 0.6662, 0.665, 0.5807], ["N", 0.8284, 0.9984, 0.5834], ["N", 0.6685, 0.1702, 0.5826], ["N", 0.8348, 0.4972, 0.5826], ["N", 0.0006, 0.8346, 0.582], ["N", 0.0011, 0.3348, 0.5817], ["Ga", 0.167, 0.6676, 0.5405], ["Ga", 0.3351, 0.001, 0.54], ["Ga", 0.1653, 0.1654, 0.5412], ["Ga", 0.3335, 0.4999, 0.5407], ["Ga", 0.5008, 0.8337, 0.5413], ["Ga", 0.5005, 0.3339, 0.5398], ["Ga", 0.6663, 0.6665, 0.5401], ["Ga", 0.8334, 0.9996, 0.5417], ["Ga", 0.6672, 0.1674, 0.541], ["Ga", 0.8333, 0.4994, 0.5407], ["Ga", 1.0, 0.8345, 0.5409], ["Ga", 0.0001, 0.3332, 0.5406], ["N", 0.0, 0.5, 0.527], ["N", 0.1667, 0.8333, 0.527], ["N", 0.0, 0.0, 0.527], ["N", 0.1667, 0.3333, 0.527], ["N", 0.3333, 0.6667, 0.527], ["N", 0.3333, 0.1667, 0.527], ["N", 0.5, 0.5, 0.527], ["N", 0.6667, 0.8333, 0.527], ["N", 0.5, 0.0, 0.527], ["N", 0.6667, 0.3333, 0.527], ["N", 0.8333, 0.6667, 0.527], ["N", 0.8333, 0.1667, 0.527], ["Ga", 0.0, 0.5, 0.4854], ["Ga", 0.1667, 0.8333, 0.4854], ["Ga", 0.0, 0.0, 0.4854], ["Ga", 0.1667, 0.3333, 0.4854], ["Ga", 0.3333, 0.6667, 0.4854], ["Ga", 0.3333, 0.1667, 0.4854], ["Ga", 0.5, 0.5, 0.4854], ["Ga", 0.6667, 0.8333, 0.4854], ["Ga", 0.5, 0.0, 0.4854], ["Ga", 0.6667, 0.3333, 0.4854], ["Ga", 0.8333, 0.6667, 0.4854], ["Ga", 0.8333, 0.1667, 0.4854], ["N", 0.1667, 0.6667, 0.4718], ["N", 0.3333, 1.0, 0.4718], ["N", 0.1667, 0.1667, 0.4718], ["N", 0.3333, 0.5, 0.4718], ["N", 0.5, 0.8333, 0.4718], ["N", 0.5, 0.3333, 0.4718], ["N", 0.6667, 0.6667, 0.4718], ["N", 0.8333, 1.0, 0.4718], ["N", 0.6667, 0.1667, 0.4718], ["N", 0.8333, 0.5, 0.4718], ["N", 0.0, 0.8333, 0.4718], ["N", 1.0, 0.3333, 0.4718], ["Ga", 0.1667, 0.6667, 0.4303], ["Ga", 0.3333, 1.0, 0.4303], ["Ga", 0.1667, 0.1667, 0.4303], ["Ga", 0.3333, 0.5, 0.4303], ["Ga", 0.5, 0.8333, 0.4303], ["Ga", 0.5, 0.3333, 0.4303], ["Ga", 0.6667, 0.6667, 0.4303], ["Ga", 0.8333, 1.0, 0.4303], ["Ga", 0.6667, 0.1667, 0.4303], ["Ga", 0.8333, 0.5, 0.4303], ["Ga", 0.0, 0.8333, 0.4303], ["Ga", 1.0, 0.3333, 0.4303], ["N", 0.0, 0.5, 0.4167], ["N", 0.1667, 0.8333, 0.4167], ["N", 0.0, 0.0, 0.4167], ["N", 0.1667, 0.3333, 0.4167], ["N", 0.3333, 0.6667, 0.4167], ["N", 0.3333, 0.1667, 0.4167], ["N", 0.5, 0.5, 0.4167], ["N", 0.6667, 0.8333, 0.4167], ["N", 0.5, 0.0, 0.4167], ["N", 0.6667, 0.3333, 0.4167], ["N", 0.8333, 0.6667, 0.4167], ["N", 0.8333, 0.1667, 0.4167], ["Ga", 0.0, 0.5, 0.3751], ["Ga", 0.1667, 0.8333, 0.3751], ["Ga", 0.0, 0.0, 0.3751], ["Ga", 0.1667, 0.3333, 0.3751], ["Ga", 0.3333, 0.6667, 0.3751], ["Ga", 0.3333, 0.1667, 0.3751], ["Ga", 0.5, 0.5, 0.3751], ["Ga", 0.6667, 0.8333, 0.3751], ["Ga", 0.5, 0.0, 0.3751], ["Ga", 0.6667, 0.3333, 0.3751], ["Ga", 0.8333, 0.6667, 0.3751], ["Ga", 0.8333, 0.1667, 0.3751], ["N", 0.1667, 0.6667, 0.3616], ["N", 0.3333, 1.0, 0.3616], ["N", 0.1667, 0.1667, 0.3616], ["N", 0.3333, 0.5, 0.3616], ["N", 0.5, 0.8333, 0.3616], ["N", 0.5, 0.3333, 0.3616], ["N", 0.6667, 0.6667, 0.3616], ["N", 0.8333, 1.0, 0.3616], ["N", 0.6667, 0.1667, 0.3616], ["N", 0.8333, 0.5, 0.3616], ["N", 0.0, 0.8333, 0.3616], ["N", 1.0, 0.3333, 0.3616], ["H", 0.3333, 1.0, 0.3399], ["H", 0.1667, 0.1667, 0.3399], ["H", 0.3333, 0.5, 0.3399], ["H", 0.5, 0.8333, 0.3399], ["H", 0.6667, 0.6667, 0.3399], ["H", 0.6667, 0.1667, 0.3399], ["H", 0.8333, 0.5, 0.3399], ["H", 0.0, 0.8333, 0.3399], ["H", 1.0, 0.3333, 0.3399], ["Ga", 0.0003, 0.5007, 0.9932], ["Ga", 0.1611, 0.8307, 0.9995], ["Ga", 0.9996, 0.999, 0.9996], ["Ga", 0.1691, 0.3304, 0.0001], ["Ga", 0.3335, 0.6626, 0.0011], ["Ga", 0.3326, 0.1676, 0.0005], ["Ga", 0.4998, 0.494, 0.9999], ["Ga", 0.6626, 0.8299, 0.0011], ["Ga", 0.5028, 0.9996, 0.0017], ["Ga", 0.6651, 0.3309, 0.0015], ["Ga", 0.8313, 0.6676, 0.0011], ["Ga", 0.8364, 0.17, 0.0015], ["N", 0.1648, 0.6645, 0.0117], ["N", 0.332, 0.9978, 0.0117], ["N", 0.1685, 0.1672, 0.0143], ["N", 0.3356, 0.497, 0.014], ["N", 0.4964, 0.83, 0.0145], ["N", 0.4982, 0.33, 0.0153], ["N", 0.663, 0.6642, 0.0133], ["N", 0.8297, 0.9983, 0.0131], ["N", 0.6672, 0.1656, 0.0147], ["N", 0.8327, 0.4985, 0.0131], ["N", 0.9996, 0.834, 0.0148], ["N", 0.005, 0.338, 0.0126], ["Ga", 0.1649, 0.6652, 0.0539], ["Ga", 0.3325, 0.9996, 0.0546], ["Ga", 0.1671, 0.1673, 0.0553], ["Ga", 0.3337, 0.4991, 0.0552], ["Ga", 0.4992, 0.8325, 0.0557], ["Ga", 0.4998, 0.3331, 0.0557], ["Ga", 0.6661, 0.6658, 0.0551], ["Ga", 0.8333, 0.0, 0.0549], ["Ga", 0.6669, 0.1671, 0.0557], ["Ga", 0.8341, 0.4996, 0.0545], ["Ga", 0.0002, 0.8339, 0.0554], ["Ga", 0.0017, 0.3358, 0.0543], ["N", 0.0, 0.5, 0.0687], ["N", 0.1667, 0.8333, 0.0687], ["N", 0.0, 0.0, 0.0687], ["N", 0.1667, 0.3333, 0.0687], ["N", 0.3333, 0.6667, 0.0687], ["N", 0.3333, 0.1667, 0.0687], ["N", 0.5, 0.5, 0.0687], ["N", 0.6667, 0.8333, 0.0687], ["N", 0.5, 0.0, 0.0687], ["N", 0.6667, 0.3333, 0.0687], ["N", 0.8333, 0.6667, 0.0687], ["N", 0.8333, 0.1667, 0.0687], ["Ga", 0.0, 0.5, 0.1103], ["Ga", 0.1667, 0.8333, 0.1103], ["Ga", 0.0, 0.0, 0.1103], ["Ga", 0.1667, 0.3333, 0.1103], ["Ga", 0.3333, 0.6667, 0.1103], ["Ga", 0.3333, 0.1667, 0.1103], ["Ga", 0.5, 0.5, 0.1103], ["Ga", 0.6667, 0.8333, 0.1103], ["Ga", 0.5, 0.0, 0.1103], ["Ga", 0.6667, 0.3333, 0.1103], ["Ga", 0.8333, 0.6667, 0.1103], ["Ga", 0.8333, 0.1667, 0.1103], ["N", 0.1667, 0.6667, 0.1239], ["N", 0.3333, 1.0, 0.1239], ["N", 0.1667, 0.1667, 0.1239], ["N", 0.3333, 0.5, 0.1239], ["N", 0.5, 0.8333, 0.1239], ["N", 0.5, 0.3333, 0.1239], ["N", 0.6667, 0.6667, 0.1239], ["N", 0.8333, 1.0, 0.1239], ["N", 0.6667, 0.1667, 0.1239], ["N", 0.8333, 0.5, 0.1239], ["N", 0.0, 0.8333, 0.1239], ["N", 1.0, 0.3333, 0.1239], ["Ga", 0.1667, 0.6667, 0.1654], ["Ga", 0.3333, 1.0, 0.1654], ["Ga", 0.1667, 0.1667, 0.1654], ["Ga", 0.3333, 0.5, 0.1654], ["Ga", 0.5, 0.8333, 0.1654], ["Ga", 0.5, 0.3333, 0.1654], ["Ga", 0.6667, 0.6667, 0.1654], ["Ga", 0.8333, 1.0, 0.1654], ["Ga", 0.6667, 0.1667, 0.1654], ["Ga", 0.8333, 0.5, 0.1654], ["Ga", 0.0, 0.8333, 0.1654], ["Ga", 1.0, 0.3333, 0.1654], ["N", 0.0, 0.5, 0.179], ["N", 0.1667, 0.8333, 0.179], ["N", 0.0, 0.0, 0.179], ["N", 0.1667, 0.3333, 0.179], ["N", 0.3333, 0.6667, 0.179], ["N", 0.3333, 0.1667, 0.179], ["N", 0.5, 0.5, 0.179], ["N", 0.6667, 0.8333, 0.179], ["N", 0.5, 0.0, 0.179], ["N", 0.6667, 0.3333, 0.179], ["N", 0.8333, 0.6667, 0.179], ["N", 0.8333, 0.1667, 0.179], ["Ga", 0.0, 0.5, 0.2206], ["Ga", 0.1667, 0.8333, 0.2206], ["Ga", 0.0, 0.0, 0.2206], ["Ga", 0.1667, 0.3333, 0.2206], ["Ga", 0.3333, 0.6667, 0.2206], ["Ga", 0.3333, 0.1667, 0.2206], ["Ga", 0.5, 0.5, 0.2206], ["Ga", 0.6667, 0.8333, 0.2206], ["Ga", 0.5, 0.0, 0.2206], ["Ga", 0.6667, 0.3333, 0.2206], ["Ga", 0.8333, 0.6667, 0.2206], ["Ga", 0.8333, 0.1667, 0.2206], ["N", 0.1667, 0.6667, 0.2342], ["N", 0.3333, 1.0, 0.2342], ["N", 0.1667, 0.1667, 0.2342], ["N", 0.3333, 0.5, 0.2342], ["N", 0.5, 0.8333, 0.2342], ["N", 0.5, 0.3333, 0.2342], ["N", 0.6667, 0.6667, 0.2342], ["N", 0.8333, 1.0, 0.2342], ["N", 0.6667, 0.1667, 0.2342], ["N", 0.8333, 0.5, 0.2342], ["N", 0.0, 0.8333, 0.2342], ["N", 1.0, 0.3333, 0.2342], ["H", 0.3333, 1.0, 0.2558], ["H", 0.1667, 0.1667, 0.2558], ["H", 0.3333, 0.5, 0.2558], ["H", 0.5, 0.8333, 0.2558], ["H", 0.6667, 0.6667, 0.2558], ["H", 0.6667, 0.1667, 0.2558], ["H", 0.8333, 0.5, 0.2558], ["H", 0.0, 0.8333, 0.2558], ["H", 1.0, 0.3333, 0.2558], ["O", 0.8566, 0.7334, 0.9629], ["O", 0.8549, 0.2941, 0.7113], ["P", 0.7165, 0.6457, 0.8684], ["O", 0.6883, 0.8888, 0.7326], ["O", 0.6615, 0.3234, 0.7265], ["O", 0.5362, 0.0304, 0.6358], ["P", 0.4806, 0.8127, 0.7861], ["O", 0.6492, 0.1495, 0.8478], ["O", 0.0712, 0.8598, 0.7183], ["O", 0.9129, 0.693, 0.7549], ["P", 0.709, 0.0122, 0.7495], ["O", 0.8113, 0.0109, 0.6688], ["O", 0.2236, 0.3612, 0.9592], ["O", 0.6991, 0.5095, 0.8791], ["P", 0.9105, 0.1328, 0.6518], ["Y", 0.6489, 0.2943, 0.8863], ["P", 0.953, 0.3334, 0.8585], ["P", 0.173, 0.523, 0.644], ["O", 0.9784, 0.2079, 0.9229], ["O", 0.0402, 0.5221, 0.6348], ["O", 0.4902, 0.4669, 0.6339], ["O", 0.5304, 0.9878, 0.9626], ["O", 0.0733, 0.9538, 0.9021], ["O", 0.4793, 0.0525, 0.8973], ["O", 0.2513, 0.7909, 0.7179], ["O", 0.0904, 0.4835, 0.9575], ["P", 0.6991, 0.2234, 0.7131], ["O", 0.1688, 0.1101, 0.7922], ["Y", 0.5319, 0.717, 0.8419], ["O", 0.9264, 0.8784, 0.634], ["O", 0.6381, 0.0849, 0.7321], ["O", 0.3731, 0.0194, 0.6735], ["O", 0.1141, 0.7792, 0.8748], ["O", 0.738, 0.0227, 0.9328], ["P", 0.513, 0.0184, 0.6675], ["O", 0.1429, 0.8025, 0.6731], ["O", 0.2559, 0.518, 0.9159], ["O", 0.3601, 0.2925, 0.7255], ["O", 0.1431, 0.5776, 0.747], ["O", 0.5112, 0.5345, 0.7007], ["O", 0.777, 0.7432, 0.6776], ["P", 0.2393, 0.4364, 0.8864], ["O", 0.8794, 0.7644, 0.8737], ["O", 0.5171, 0.4603, 0.9614], ["P", 0.492, 0.3355, 0.6437], ["P", 0.4949, 0.929, 0.8913], ["O", 0.2777, 0.3543, 0.6806], ["O", 0.133, 0.3796, 0.785], ["O", 0.7785, 0.2547, 0.9151], ["O", 0.1175, 0.8088, 0.9601], ["Y", 0.2264, 0.802, 0.8343], ["O", 0.7102, 0.9558, 0.8332], ["O", 0.0019, 0.3397, 0.8277], ["O", 0.6638, 0.7757, 0.635], ["Y", 0.601, 0.7646, 0.694], ["O", 0.3471, 0.6298, 0.962], ["O", 0.3627, 0.2051, 0.6322], ["O", 0.5091, 0.8948, 0.6809], ["P", 0.8432, 0.1907, 0.9334], ["O", 0.0744, 0.8718, 0.8189], ["O", 0.2153, 0.926, 0.6299], ["O", 0.6301, 0.7003, 0.8829], ["O", 0.0129, 0.1318, 0.6298], ["P", 0.5012, 0.3211, 0.9501], ["O", 0.3519, 0.1977, 0.9602], ["P", 0.2833, 0.6876, 0.7372], ["P", 0.1797, 0.9818, 0.7988], ["O", 0.241, 0.3057, 0.8928], ["O", 0.6242, 0.3333, 0.6348], ["O", 0.0159, 0.2434, 0.6748], ["O", 0.4001, 0.8216, 0.8701], ["O", 0.0828, 0.3997, 0.8782], ["O", 0.9323, 0.429, 0.7854], ["O", 0.9955, 0.6081, 0.7047], ["P", 0.2269, 0.4973, 0.949], ["O", 0.5063, 0.3137, 0.9184], ["O", 0.52, 0.703, 0.7895], ["O", 0.6862, 0.6457, 0.8368], ["O", 0.1508, 0.5906, 0.8135], ["O", 0.7847, 0.6273, 0.6322], ["O", 0.6238, 0.1591, 0.6832], ["P", 0.0149, 0.8078, 0.8912], ["O", 0.9232, 0.5554, 0.9607], ["O", 0.3206, 0.0033, 0.8079], ["O", 0.1492, 0.8976, 0.7681], ["O", 0.3642, 0.7881, 0.7634], ["P", 0.0111, 0.8461, 0.7502], ["O", 0.8393, 0.2024, 0.6354], ["Y", 0.0855, 0.1933, 0.7595], ["O", 0.8678, 0.3992, 0.8641], ["P", 0.5943, 0.917, 0.9458], ["O", 0.4809, 0.3226, 0.6769], ["O", 0.1833, 0.4013, 0.6322], ["O", 0.027, 0.042, 0.9634], ["P", 0.1078, 0.7556, 0.7041], ["O", 0.62, 0.8142, 0.9619], ["P", 0.4132, 0.3804, 0.7001], ["Y", 0.8958, 0.4819, 0.743], ["O", 0.6142, 0.2967, 0.9636], ["O", 0.6082, 0.9595, 0.7764], ["O", 0.8522, 0.1186, 0.7591], ["P", 0.2182, 0.962, 0.6609], ["O", 0.8406, 0.2272, 0.9646], ["O", 0.6517, 0.9781, 0.8819], ["O", 0.494, 0.8466, 0.9196], ["O", 0.4303, 0.8338, 0.8146], ["P", 0.1437, 0.3544, 0.6904], ["P", 0.9668, 0.7014, 0.9508], ["P", 0.7915, 0.7585, 0.6458], ["O", 0.9678, 0.9537, 0.7513], ["P", 0.0615, 0.4468, 0.8005], ["O", 0.9607, 0.7003, 0.9175], ["P", 0.7165, 0.0633, 0.8531], ["Y", 0.1418, 0.1432, 0.929], ["O", 0.1656, 0.4999, 0.6779], ["O", 0.1244, 0.3395, 0.7215], ["O", 0.305, 0.6607, 0.6362], ["O", 0.1599, 0.0431, 0.6724], ["O", 0.3349, 0.535, 0.8646], ["O", 0.3832, 0.6621, 0.7211], ["O", 0.876, 0.1689, 0.8633]]}, "definitions": "The barrier for holes is the channel's valence edge less the insulator's, and that for electrons is the insulator's conduction edge less the channel's. By our own rule, the glass's valence edge passes over one filled level for every 20 anions, which in oxides usually puts it 0.2 to 0.7 eV under the highest, and with nitrogen can put it further. Its conduction edge passes over up to as many empty levels that are spread over fewer than ten atoms.", "run_times": ["r²SCAN and HSE06 on the channel's crystal (4 atoms): 11 s on 16 vCPUs (Intel Xeon).", "melt, quench and vibrations of the glass with PET-MAD, 6 runs (112 atoms): 2,803 to 3,543 s each on 4 vCPUs (AMD EPYC).", "r²SCAN relaxation of the glass in the DFT code, 6 runs (112 atoms): 217 to 678 s each on 16 vCPUs (AMD EPYC).", "levels of the glass in the DFT code, once with HSE06 and twice with dielectric-dependent PBE0, 6 runs (112 atoms): 293 to 518 s each on 16 vCPUs (AMD EPYC, Intel Xeon).", "melt and quench of the insulator on the channel with PET-MAD, 10 runs (289 atoms): 969 to 1,765 s each on 16 vCPUs (AMD EPYC, Intel Xeon).", "r²SCAN relaxation of the stack in the DFT code, 10 runs (379 atoms): 657 to 1,881 s each on 16 vCPUs (Intel Xeon)."]}